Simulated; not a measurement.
{"material": "amorphous Si₆₅B₂₆Al₉ oxide", "nominal_atomic_percent": {"Al": 3.19, "B": 9.2, "O": 64.6, "Si": 23.01}, "how_its_cells_were_made": "The learned potential PET-MAD-S 1.6 cooled 6 melts of about 99 atoms (starting temperature 4300 to 4500 K) at 120 K/ps, with its pressure corrected to DFT's, to 45% of their starting temperature, and then to 300 K in a few ps. VASP, in r²SCAN+rVV10 without spin, then relaxed each glass's atoms and volume at 0 K. Springs kept the hot anions from pairing. So fast a quench leaves more disorder than a real glass has, and the composition may really crystallise or unmix.", "caution": "Some of these results are doubtful; see the notes after them.", "cell": "Number 4 of 5. One cell's values scatter about the glass's.", "atoms_in_the_cell": {"Al": 3, "B": 9, "O": 64, "Si": 23}, "structure": {"method": "A learned potential's quench, last relaxed in r²SCAN+rVV10 by our DFT code.", "cubic_cell_side_angstrom": 11.183, "positions_angstrom": {"Al": [[1.47, 2.46, 5.23], [11.17, 7.58, 6.13], [7.62, 8.41, 1.8]], "B": [[5.91, 8.0, 7.51], [7.71, 3.33, 2.0], [10.99, 8.92, 8.28], [2.93, 4.4, 9.09], [9.23, 4.05, 7.37], [7.84, 5.55, 0.76], [10.51, 5.66, 8.24], [9.4, 2.12, 3.18], [8.95, 7.57, 4.34]], "O": [[9.27, 5.38, 7.76], [3.59, 6.93, 4.39], [1.92, 4.26, 8.19], [4.65, 7.38, 10.97], [3.31, 8.7, 6.26], [4.56, 11.07, 6.24], [6.75, 2.41, 2.32], [7.15, 7.74, 8.09], [2.71, 8.18, 9.41], [9.01, 3.09, 2.26], [10.33, 3.34, 7.72], [8.36, 7.7, 3.25], [9.06, 2.32, 4.49], [5.9, 8.51, 1.94], [10.12, 1.06, 2.77], [2.39, 10.55, 10.7], [9.9, 0.35, 10.89], [2.85, 10.42, 8.15], [5.76, 2.17, 10.02], [3.41, 3.25, 9.59], [0.55, 1.57, 6.47], [2.67, 4.39, 1.45], [0.46, 9.5, 9.33], [0.3, 8.98, 7.04], [4.56, 3.63, 3.13], [0.29, 6.1, 7.24], [0.17, 4.97, 0.84], [6.54, 3.15, 4.79], [2.37, 8.65, 2.8], [0.6, 1.8, 0.83], [9.53, 7.41, 5.44], [7.14, 6.79, 0.82], [3.77, 10.53, 1.67], [8.93, 5.51, 11.18], [1.48, 6.22, 2.77], [5.01, 10.85, 10.41], [5.35, 7.12, 6.59], [8.26, 9.58, 9.83], [9.48, 0.9, 7.84], [7.33, 4.56, 1.51], [9.82, 8.14, 8.45], [10.01, 3.13, 10.63], [10.91, 5.47, 9.51], [3.02, 10.78, 4.2], [1.21, 10.96, 2.33], [8.18, 3.58, 6.67], [2.1, 6.69, 0.28], [5.27, 9.15, 7.87], [1.31, 4.19, 5.6], [6.91, 0.44, 8.56], [4.76, 6.02, 2.02], [4.96, 3.94, 0.48], [0.36, 1.57, 9.24], [7.37, 0.43, 11.18], [3.69, 1.59, 0.38], [3.43, 5.61, 9.48], [1.06, 7.51, 4.86], [1.11, 2.2, 3.52], [5.11, 1.12, 3.93], [3.13, 1.98, 5.45], [2.89, 6.12, 6.73], [8.65, 9.59, 1.18], [7.49, 1.05, 6.11], [8.26, 9.89, 7.19]], "Si": [[7.83, 2.52, 5.51], [8.33, 8.81, 8.41], [5.68, 2.56, 3.54], [2.09, 9.69, 9.38], [8.04, 0.3, 7.43], [1.66, 5.1, 6.84], [2.6, 10.24, 2.76], [10.83, 1.68, 10.71], [4.24, 4.49, 1.81], [8.62, 10.58, 11.09], [3.21, 6.96, 10.32], [6.27, 0.64, 10.02], [2.14, 7.35, 3.71], [5.46, 7.18, 1.16], [3.82, 7.2, 5.97], [1.58, 5.57, 1.32], [10.85, 1.78, 7.76], [0.53, 1.24, 2.38], [3.92, 0.7, 4.98], [3.99, 9.87, 7.14], [10.31, 4.7, 10.83], [3.73, 11.16, 0.2], [4.44, 2.75, 10.71]]}}, "density": {"method": "The volume that VASP's r²SCAN+rVV10 gave after the learned potential's quench.", "known_error": "It was 4% from the measured density (root mean square) in 45 oxide glasses and dense films.", "g_per_cm3": 2.19}, "thermal_conductivity": {"method": "Calculated by the harmonic theory of Allen and Feldman, in r²SCAN+rVV10 without spin, by our plane-wave PAW DFT code. That relaxed the cell's atoms again at its volume, to 0.003 eV/Å, and found its force constants by perturbation theory, at 500 eV and Γ. They were interpolated to 4×4×4 wavevectors, with the long-ranged forces of the Born charges. A mode's diffusivity sums its couplings to the others by the heat flux, and we gave that sum's delta function a Gaussian's standard deviation of 1.6 meV, which is four spacings of the lower half of the modes. The modes have Bose–Einstein statistics, and the structure is frozen at every temperature. Anharmonicity, the long free paths of sound waves, any electrons' heat and a film's interfaces are left out.", "known_error": "It usually reads low, and it failed its check on films. For about 55 bulk oxide glasses at room temperature, it gave a median 0.8 of the measured value, and 0.65 to 1.1 for eight in ten. About a quarter of those were measured as diffusivities, which we multiplied by our own heat capacities. For 19 oxide and nitride films the median was 0.8 too, but that range was 0.5 to 1.6, and it predicted the changes between one laboratory's films no better than assuming none. In–Zn and In–Ga–Zn oxides read 0.45 to 0.75, and no oxide of Hf or Zr could be checked. Other temperatures are nearly unchecked, and the cold values can be much lower still, as Si₃N₄'s was at 100 K.", "at_300_k_w_per_m_k": 0.81, "along_x_y_and_z_at_300_k_w_per_m_k": [0.823, 0.732, 0.874], "by_temperature_w_per_m_k": {"100 K": 0.399, "150 K": 0.553, "200 K": 0.664, "250 K": 0.747, "300 K": 0.81, "400 K": 0.898, "500 K": 0.954, "600 K": 0.991}}, "dielectric_response": {"method": "Perturbation theory in r²SCAN+rVV10 by our DFT code, on a shifted 2×2×2 mesh, with the ions' part from the harmonic modes at Γ. One soft mode can dominate that part in a cell.", "known_error": "These weren't themselves checked against measurements. In 356 oxide cells both constants were a median 2% above those of a method in VASP, whose static constant erred by about 25% against measured oxides. That one was 1.6 to 1.8 times too high for five of nine films with much La or Zr, and only 0.4 to 0.6 of the four highest measured constants, those of Nb₂O₅, SrTa₂O₆, LaLuO₃ and a bismuth borate.", "electronic_dielectric_constant": 2.18, "static_dielectric_constant": 3.91, "mean_born_charges_e": {"Al": 2.74, "B": 2.15, "O": -1.58, "Si": 3.21}}, "notes_on_the_results": {"caution": ["In this cell, as last relaxed in r²SCAN+rVV10 by our DFT code, boron has only two neighbours within 2 Å at 1 of 9 sites. The learned potential's fast quench often leaves such atoms, which a real glass needn't have. In r²SCAN+rVV10, cells with them typically have a harmonic mode at 1,800 to 2,100 cm⁻¹, which cells without them lack."], "remarks": ["One melt gave no relaxation. The relaxation stalled."]}, "run_times": ["r²SCAN+rVV10 relaxation, perturbation theory with a field and Allen–Feldman sums in our DFT code (99 atoms): 390 s on 16 vCPUs (AMD EPYC)."]}